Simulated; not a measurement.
{"step": "Ni(iPr-amd)2* → Ni(CH3CH(CH3)NC(CH3)NC(CH3)CH3)(iPr-amd)* + H*", "abbreviations": {"iPr-amd": "N,N'-diisopropylacetamidinate, C8H17N2"}, "face": "NiAl(110)", "about": "Part of a network of reactions for the thermal atomic layer deposition of NiAl on itself. The slab was cut from the crystal at rev-vdW-DF2's lattice (a = 2.881 Å), and is 6.2 Å thick, with its lowest 50% of atoms held and Al and Ni outermost. In rev-vdW-DF2 it had the lowest surface energy of 8 endings of 5 low-index faces that aren't polar, each in its smallest cell, at chemical potentials midway between those of the film's equilibria with its two neighbouring solids. In rev-vdW-DF2's tests of this slab with Cl, CO and an adatom, a finer k-mesh than the energies' moved an energy of adsorption by up to 0.02 eV (1.2%), a wider cell (where the site was the same) by 0.01 eV (1.1%), and more held layers by 0.04 eV (2.9%), where the percentages are of those energies' mean size.", "method": "Plane-wave PAW DFT in our DFT code. rev-vdW-DF2 made the structures and vibrations, from starts that learned potentials proposed, and r²SCAN+rVV10, optB88-vdW and RPBE are single points on those structures. optB88-vdW is close kin to rev-vdW-DF2, so their agreement shows little, and RPBE has no dispersion, so it binds large fragments too weakly. A star marks what is adsorbed. Each fragment is alone in its cell on a clean face, where a film that grows is crowded and rough. Energies are electronic, with no zero-point energy unless they say so. The slab is Al56Ni56, with its lowest 56 atoms held, in a cell of 1.64 nm² by 25 Å, with a dipole correction. Its k-mesh is 2×2 shifted for structures and 3×3 for energies, which are extrapolated from a Gaussian smearing of 0.2 eV. Each energy had a search for lower electronic states. rev-vdW-DF2's also tested for a magnet, and the other methods have spin only where it found one. Wavenumbers are with the slab held still, so by the reduced mass the stretch of a bond to one of its atoms is too low, by up to about half where that atom is much the lighter. Reactants and products are each at their lowest found, and apart, from runs that aren't among those timed here. For a metal complex that any cycle doses, a whole silane, H2, O2, O3 and N2O, that is only among the forms in which it lands from the gas. Free molecules and solids were relaxed in rev-vdW-DF2 too, in cells and meshes of their own, and each method has one cutoff for them and the slab. Atoms count as bonded within 1.22 times the sum of their covalent radii plus 0.1 Å, and hollows of different stacking aren't told apart.", "search": "The learned potential PET-MAD began 18 scans and 40 guesses with the bonds half made, and refined the lowest, which it also tried at 24 other places. Another learned potential climbed from 32 copies of the lowest tops. A second search began from a low pose of Ni(iPr-amd)2* that DFT had relaxed. DFT tried 4 of the lowest paths, and a lower one may exist. Moves between sites and conformers are taken to be faster than the step. One calculator jumped between all these structures, which is the likely cause of any warning on its trajectory's energy.", "known_errors": ["Against 15 barriers of small molecules on Ru, Rh, Ir and NiAl, derived from measurements (three are those of functionals that match molecular beams, one of them RPBE), the mean absolute error was 0.41 eV (46% of the mean size) in rev-vdW-DF2, 0.50 (55%) in r²SCAN+rVV10, 0.35 (39%) in optB88-vdW and 0.16 (18%) in RPBE. On average rev-vdW-DF2 put the 7 from the gas 0.56 eV (77%) too low, the 5 splittings on the surface 0.29 eV (31%) too low and the 3 recombinations 0.28 eV (22%) too high. In rev-vdW-DF2, 29 differences between them of over 0.2 eV (0.87 on average) were 58% off, and 86% had the right sign. So rev-vdW-DF2 missed our pass mark (0.2 eV and 25%, with differences under 50% off and 85% right in sign). RPBE met it. Trends between faces are barely tested. No measured case had a halogen, a precursor or a large ligand, or was on Mo or a silicide.", "In all 26 whole reactions that were checked against tabulated enthalpies (of metal halides, carbonyls and RuO₄), all four methods put the way from the gaseous precursor to the film too far uphill, by a mean 1.6 to 1.9 eV a molecule (47% to 57% of the mean size). Their spread doesn't show this error, and how it's shared among the steps is unknown.", "A random 162 steps were searched again on PET-MAD alone, about three times as hard and from another seed. In rev-vdW-DF2 its top was over 0.1 eV lower (about 14% of a typical barrier) in 24, and that much higher in 11. Only 10 of the lower ones were converged saddles that lead to the products, and those were at most 0.5 eV lower.", "As a test of the program alone, VASP made r²SCAN+rVV10 single points on the same structures for 1099 steps of smaller fragments without spin. Its barriers differed from our DFT code's by a mean 0.004 eV (0.6% of their mean size), and by at most 0.03."], "outcome": "The top is a saddle that was converged on DFT's forces, with a negative curvature along its mode. DFT relaxations from its two sides gave the structures before and after it. Those could stop at 0.05 eV/Å, so either may be a shelf and no true minimum.", "top_above_the_reactants_eV": {"rev-vdW-DF2": 1.16, "r²SCAN+rVV10": 1.13, "optB88-vdW": 1.22, "RPBE": 1.23, "range": "0.10 eV, 8% of their mean size (0.09 eV without RPBE)"}, "top_above_the_free_molecule_eV": {"rev-vdW-DF2": -0.91, "r²SCAN+rVV10": -1.1, "optB88-vdW": -1.14, "RPBE": 2.22, "range": "3.36 eV, 250% of their mean size (0.23 eV without RPBE)", "signs": "differ, but only by RPBE's"}, "reaction_energy_eV": {"rev-vdW-DF2": -0.64, "r²SCAN+rVV10": -0.69, "optB88-vdW": -0.47, "RPBE": 0.1, "range": "0.79 eV, 166% of their mean size (0.22 eV without RPBE)", "signs": "differ, but only by RPBE's"}, "rates": {"about": "By transition-state theory, at kT/h over the highest in free energy of the top and the two sides, with no tunnelling, diffusion or count of equivalent paths. Where two fragments meet, a constant is per site, and is to be multiplied by both coverages. The adsorbate's atoms vibrate harmonically on a rigid slab, with imaginary modes and those under 50 cm⁻¹ raised to that, which understates the entropy of what is loosely bound.", "°C": [200, 300, 400], "forward": {"rev-vdW-DF2_zero_point_change_to_the_top_eV": -0.23, "rev-vdW-DF2_prefactor_over_the_top_at_300_°C_per_s": "2.0e+13", "log10_rate_constant_per_s": {"rev-vdW-DF2": [3.2, 5.0, 6.3], "r²SCAN+rVV10": [3.6, 5.3, 6.6], "optB88-vdW": [2.6, 4.5, 5.9], "RPBE": [2.5, 4.5, 5.9], "range": [1.1, 0.8, 0.7], "range_without_RPBE": [1.0, 0.8, 0.7]}}, "backward": {"rev-vdW-DF2_zero_point_change_to_the_top_eV": -0.04, "rev-vdW-DF2_prefactor_over_the_top_at_300_°C_per_s": "1.8e+14", "log10_rate_constant_per_s": {"rev-vdW-DF2": [-4.5, -1.2, 1.2], "r²SCAN+rVV10": [-4.8, -1.4, 1.0], "optB88-vdW": [-3.4, -0.2, 2.0], "RPBE": [2.6, 4.7, 6.2], "range": [7.4, 6.1, 5.2], "range_without_RPBE": [1.4, 1.2, 1.0]}}, "from_the_gas": {"about": "Of an ideal gas that is trapped at every collision, and then either leaves or takes this step, on 15 sites a nm².", "collisions_per_site_and_s_at_10_Pa": [4400.0, 4000.0, 3700.0], "log10_chance_per_collision": {"rev-vdW-DF2": [0.0, 0.0, -0.2], "r²SCAN+rVV10": [0.0, 0.0, 0.0], "optB88-vdW": [0.0, 0.0, 0.0], "RPBE": [-30.0, -26.1, -23.3], "range": [30.0, 26.1, 23.3], "range_without_RPBE": [0.0, 0.0, 0.2]}}}, "in_rev-vdW-DF2": {"apart": {"Ni(iPr-amd)2*": "Ni to 2 Al and 2 Ni; N to 1 Al (×2)", "Ni(CH3CH(CH3)NC(CH3)NC(CH3)CH3)(iPr-amd)*": "Ni to 2 Al and 2 Ni; C to 1 Al; N to 1 Ni (×2); N to 1 Al (×2)", "H*": "H to 1 Al and 2 Ni"}, "along_the_path": {"before": {"eV_against_the_top_on_the_structures_mesh": -1.23, "parting_C19–H20_Å": 1.11, "bonded": "Ni to 2 Al and 2 Ni; N to 1 Al (×2)"}, "top": {"eV_against_the_top_on_the_structures_mesh": 0.0, "parting_C19–H20_Å": 1.84, "bonded": "Ni to 2 Al and 2 Ni; N to 1 Al (×2); H to 1 Ni"}, "after": {"eV_against_the_top_on_the_structures_mesh": -0.64, "parting_C19–H20_Å": 3.13, "bonded": "Ni to 2 Al and 2 Ni; N to 1 Al (×2); H to 1 Al and 1 Ni"}}, "at_the_top": {"bonds_to_the_slab_Å": {"Ni1–Al(s)": [2.52, 2.9], "Ni1–Ni(s)": [2.58, 2.65], "N18–Al(s)": [2.11], "H20–Ni(s)": [1.62], "N45–Al(s)": [1.99]}, "own_bonds_Å": {"C2–C6": 1.51, "Ni1–N7": 1.94, "C6–N7": 1.34, "N7–C8": 1.5, "C8–C10": 1.52, "C8–C14": 1.53, "C6–N18": 1.38, "N18–C19": 1.36, "C19–C21": 1.5, "C19–C25": 1.51, "C29–C33": 1.51, "C33–N34": 1.28, "N34–C35": 1.47, "C35–C37": 1.53, "C35–C41": 1.53, "Ni1–N45": 2.05, "C33–N45": 1.43, "N45–C46": 1.51, "C46–C48": 1.53, "C46–C52": 1.53}, "bader_charge_e": -1.29, "bader_charges_e": {"Ni1": 0.31, "C2": 0.01, "C6": 0.92, "N7": -1.08, "C8": 0.32, "C10": -0.01, "C14": 0.02, "N18": -1.31, "C19": 0.44, "C21": 0.0, "C25": 0.02, "C29": -0.0, "C33": 0.97, "N34": -1.13, "C35": 0.34, "C37": 0.02, "C41": 0.01, "N45": -1.27, "C46": 0.31, "C48": 0.0, "C52": 0.01}, "work_function_eV": {"clean": 4.87, "with_it": 3.44}, "d_band_centre_of_the_bonded_atoms_when_clean_eV": -1.54, "moment_of_the_cell_μB": 0.61, "largest_move_of_a_slab_atom_Å": 0.34, "wavenumbers_cm-1": "407i 34 50 54 60 68 69 77 86 91 98 110 119 123 125 132 149 156 163 170 184 191 196 204 213 218 228 243 249 257 260 270 272 282 284 312 315 319 324 348 363 388 392 405 416 434 437 497 507 511 537 570 604 612 646 676 684 746 752 773 802 853 865 888 891 897 902 908 913 919 930 933 943 945 955 988 991 996 1010 1040 1089 1094 1107 1111 1122 1128 1144 1145 1148 1155 1190 1195 1257 1279 1291 1315 1317 1329 1331 1334 1337 1340 1343 1346 1346 1350 1353 1359 1362 1364 1378 1391 1403 1407 1413 1420 1423 1424 1426 1429 1430 1432 1435 1438 1440 1443 1450 1451 1457 1462 1475 1627 2827 2863 2915 2918 2923 2923 2923 2927 2937 2940 2942 2944 2947 2975 2978 2982 2984 2990 2993 2994 2996 2999 3001 3003 3004 3006 3010 3021 3030 3030 3038 3041 3085", "structure_Å": "Ni1 0.00 0.00 1.95; C2 3.43 -2.30 3.31; H3 3.02 -3.25 2.93; H4 4.43 -2.21 2.90; H5 3.48 -2.36 4.41; C6 2.57 -1.16 2.80; N7 1.24 -1.26 2.75; C8 0.65 -2.31 3.64; H9 1.38 -3.13 3.76; C10 -0.61 -2.95 3.10; H11 -0.37 -3.64 2.27; H12 -1.09 -3.56 3.89; H13 -1.33 -2.21 2.73; C14 0.46 -1.68 5.03; H15 0.05 -2.42 5.73; H16 -0.23 -0.82 4.96; H17 1.42 -1.32 5.43; N18 3.14 0.02 2.36; C19 4.32 0.54 2.79; H20 5.27 0.34 1.23; C21 4.31 2.04 2.87; H22 5.31 2.49 2.71; H23 3.99 2.31 3.90; H24 3.60 2.50 2.17; C25 5.31 -0.09 3.74; H26 4.83 -0.36 4.70; H27 5.81 -0.98 3.35; H28 6.09 0.66 3.97; C29 -3.20 2.23 3.43; H30 -3.05 2.69 4.42; H31 -4.16 1.70 3.44; H32 -3.25 3.03 2.68; C33 -2.07 1.29 3.10; N34 -1.94 0.05 3.43; C35 -2.90 -0.68 4.28; H36 -2.37 -1.61 4.54; C37 -3.23 0.00 5.61; H38 -3.66 -0.74 6.30; H39 -3.95 0.82 5.51; H40 -2.31 0.40 6.08; C41 -4.15 -1.12 3.51; H42 -3.88 -1.68 2.60; H43 -4.78 -0.27 3.21; H44 -4.76 -1.79 4.15; N45 -1.00 1.76 2.27; C46 -0.10 2.76 2.95; H47 0.70 2.93 2.20; C48 -0.74 4.11 3.27; H49 0.07 4.84 3.46; H50 -1.37 4.07 4.17; H51 -1.33 4.49 2.43; C52 0.58 2.16 4.19; H53 1.28 2.90 4.61; H54 1.15 1.26 3.93; H55 -0.15 1.91 4.97; Al(s) -1.41 1.96 0.34; Al(s) 0.88 -1.41 0.05; Ni(s) 0.90 1.11 -0.20; Ni(s) -1.46 -0.53 -0.19; Al(s) 3.18 0.28 0.26; Ni(s) 5.61 -0.49 -0.13"}}, "notes": ["Whatever has over nine atoms other than H is in a wider cell than the rest. Each energy is taken against its own cell's clean slab.", "In RPBE the reactant lies above the free molecule at this structure, so that method's rates here mean little."], "run_times": ["a search for a fragment's poses with the learned potential PET-MAD (167 atoms): 935 s on 16 vCPUs (AMD EPYC).", "a search for a step's saddles with the learned potential PET-MAD, 2 runs (167 atoms): 2,387 to 2,987 s each on 16 vCPUs (AMD EPYC).", "rev-vdW-DF2 search for a saddle and its ends in our DFT code, with the learned potential PET-MAD choosing the steps, 3 runs (167 atoms): 2,162 to 5,176 s each on 16 vCPUs (Intel Xeon).", "rev-vdW-DF2 relaxation of a slab in our DFT code (112 atoms): 39 s on 16 vCPUs (AMD EPYC).", "rev-vdW-DF2 single point on a slab in our DFT code, with a search for lower electronic states, 3 runs (112 to 167 atoms): 30 to 879 s each on 16 vCPUs (AMD EPYC).", "r²SCAN+rVV10 single point on a slab in our DFT code, with a search for lower electronic states (112 atoms): 181 s on 16 vCPUs (AMD EPYC).", "optB88-vdW single point on a slab in our DFT code, with a search for lower electronic states (112 atoms): 49 s on 16 vCPUs (AMD EPYC).", "RPBE single point on a slab in our DFT code, with a search for lower electronic states (112 atoms): 39 s on 16 vCPUs (AMD EPYC).", "searches for saddles and their ends with a learned potential, and not DFT (167 atoms): 16 s on one shared H100.", "r²SCAN+rVV10 single point on a slab in our DFT code, with a search for lower electronic states (167 atoms): 960 s on 32 vCPUs (Intel Xeon).", "optB88-vdW single point on a slab in our DFT code, with a search for lower electronic states (167 atoms): 341 s on 32 vCPUs (AMD EPYC).", "RPBE single point on a slab in our DFT code, with a search for lower electronic states (167 atoms): 223 s on 32 vCPUs (AMD EPYC).", "rev-vdW-DF2 force constants of an adsorbate by finite differences in our DFT code, 10 runs (167 atoms): 804 to 2,614 s each on 16 vCPUs (AMD EPYC, Intel Xeon)."]}